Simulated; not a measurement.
{"formula": "Tl2Pu2Cl7", "space_group": "Cmmm", "property": "magnetic ground state among collinear orders", "method": {"name": "r²SCAN+rVV10", "program": "dft", "known_error": "On compounds of Ce, Yb and the actinides in our tests, it told rightly whether a magnet has a net moment or is an antiferromagnet in 29 of 41, and gave moments to 30 of 43 that have no magnetic order."}, "notes": ["The moments are spins alone, and a site's is that within a sphere whose radius is about 0.4 of its atom's shortest bond.", "The values with spin–orbit coupling rest on a further run, with no atom moved and the spins started along c. All the others leave it out. A small change in an actinide's spin doesn't show that the coupling matters little.", "The polarisation is averaged over about 0.1 eV.", "A partly filled 5f shell has several states in r²SCAN, and a calculation can end in one that is up to 0.1 eV per atom above the lowest, with another gap and another ranking of the magnetic orders. In our tests, r²SCAN's volumes for metals with moments on plutonium ran from 6% too small to 10% too large.", "The moments on plutonium are the spins alone, without the orbital moment, which opposes the spin and is usually as large or larger. The real moments on plutonium, and their order, may be quite different, and in many such metals they vanish. With five 5f electrons plutonium's real moment is about 1 μB at most, and with six it is zero, so a larger spin here doesn't mean a larger real moment.", "Without a U, r²SCAN+rVV10 can turn an insulating oxide or halide with moments into a metal.", "r²SCAN+rVV10 can give a metal moments that are too large, or that the real one lacks, and can choose the wrong order."], "caution": "Some of these results are doubtful; see the notes after them.", "values": {"magnetic_order": "ferromagnetic", "kind_of_order_is_decided_in_this_method": false, "net_moment_μB_per_formula_unit": 11.0, "magnetisation_T": 0.39, "site_moments_μB": {"Pu": 5.13}, "spin_polarisation_at_fermi_level_percent": 100, "whole_band_gap_of_the_insulating_spin_eV": 4.11, "with_spin_orbit": {"sizes_of_spin_moments_μB": {"Pu": 4.96}, "net_spin_moment_μB_per_formula_unit": 10.72}, "without_it_on_the_same_k_points": {"sizes_of_spin_moments_μB": {"Pu": 5.13}, "net_spin_moment_μB_per_formula_unit": 11.0}, "list_of_orders": [{"order": "parallel spins", "energy_meV_per_magnetic_atom": 0}, {"order": "spins opposed in none of the Pu–Pu pairs at 4.42 Å, none at 4.64 Å, none at 5.84 Å and all at 7.08 Å", "energy_meV_per_magnetic_atom": 0.2}, {"order": "spins opposed in none of the Pu–Pu pairs at 4.42 Å, all at 4.64 Å, all at 5.84 Å and none at 7.08 Å", "energy_meV_per_magnetic_atom": 6.9}, {"order": "spins opposed in none of the Pu–Pu pairs at 4.42 Å, all at 4.64 Å, all at 5.84 Å and all at 7.08 Å", "energy_meV_per_magnetic_atom": 7.0}]}, "structure": {"cell": {"a": 8.762, "b": 10.481, "c": 7.08}, "sites": [["Tl", "4g", 0.285, 0, 0], ["Pu", "4j", 0, 0.2215, 0.5], ["Cl", "2c", 0.5, 0, 0.5], ["Cl", "4k", 0, 0, 0.2601], ["Cl", "8m", 0.25, 0.25, 0.2515]], "relaxed_in": "r²SCAN+rVV10", "starting_structure": "a calculated one from the Alexandria database"}, "ground_state": {"method": "r²SCAN+rVV10", "program": "dft", "energy_above_hull_meV_per_atom": 51}, "notes_on_the_results": {"notes": ["By their coarse meshes of k-points, the list's energies can be several meV off.", "The magnetic order is undecided, since the lowest states are too close to rank with confidence. One of them has opposed spins and no net moment, and the values are for another. The pairs that Cl bridges at over 140° are Pu–Cl–Pu at 5.84 Å (180°).", "This is the lowest state found from 13 collinear starts. The list's distances and energies, per Pu, are from rougher runs with fewer k-points, on the structure relaxed from parallel spins. With the full k-points, and relaxed only where that promised a gain, the best other state lies 0.2 meV per Pu higher. The list leaves out further states, from +9.0 up.", "It is a half-metal, with its gap in the minority spin. DFT can miss strong correlation in the 5f bands of plutonium, so the real states at the Fermi level may be quite different."]}}